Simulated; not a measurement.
{"formula": "Sc4Ga3Si", "space_group": "Pmm2", "property": "electric field gradients and quadrupole couplings", "method": {"name": "r²SCAN", "program": "dft", "known_error": "In our tests on 74 crystals, none a known magnet or with a U, 83 quadrupole couplings lay typically 10% from the measured ones, but small ones can be far off, and in four salts with nearly degenerate d orbitals Fe's Mössbauer splittings were mostly 1.6 to 3 times too large."}, "notes": ["The gradients are for atoms at rest. Vzz is the tensor's principal value of largest size. A coupling is the size of eQVzz/h, for the isotope's tabulated quadrupole moment Q (Stone, IAEA, INDC(NDS)-0833, 2021). A site's number counts its element's sites in the structure's order."], "caution": "Some of these results are doubtful; see the notes after them.", "values": {"sites": {"Sc1": {"Vzz_1e21_V_per_m2": -1.11, "asymmetry": 0.27, "isotope": "45Sc", "quadrupole_coupling_size_MHz": 5.91, "highest_NQR_line_MHz": 1.26}, "Sc2": {"Vzz_1e21_V_per_m2": 0.69, "asymmetry": 0.58, "isotope": "45Sc", "quadrupole_coupling_size_MHz": 3.66, "highest_NQR_line_MHz": 0.756}, "Sc3": {"Vzz_1e21_V_per_m2": 0.9, "asymmetry": 0.11, "isotope": "45Sc", "quadrupole_coupling_size_MHz": 4.77, "highest_NQR_line_MHz": 1.02}, "Sc4": {"Vzz_1e21_V_per_m2": 0.67, "asymmetry": 0.31, "isotope": "45Sc", "quadrupole_coupling_size_MHz": 3.58, "highest_NQR_line_MHz": 0.76}, "Ga1": {"Vzz_1e21_V_per_m2": 3.06, "asymmetry": 0.79, "Vzz_axis": "along a", "isotope": "69Ga", "quadrupole_coupling_size_MHz": 12.7, "highest_NQR_line_MHz": 6.95}, "Ga2": {"Vzz_1e21_V_per_m2": -4.01, "asymmetry": 0.88, "Vzz_axis": "along b", "isotope": "69Ga", "quadrupole_coupling_size_MHz": 16.6, "highest_NQR_line_MHz": 9.29}, "Ga3": {"Vzz_1e21_V_per_m2": 2.85, "asymmetry": 0.95, "Vzz_axis": "along a", "isotope": "69Ga", "quadrupole_coupling_size_MHz": 11.8, "highest_NQR_line_MHz": 6.72}, "Si": {"Vzz_1e21_V_per_m2": -1.58, "asymmetry": 0.61}}}, "structure": {"cell": {"a": 3.806, "b": 4.046, "c": 10.106}, "sites": [["Sc", "1a", 0, 0, 0], ["Sc", "1b", 0, 0.5, 0.5001], ["Sc", "1c", 0.5, 0, 0.2733], ["Sc", "1d", 0.5, 0.5, 0.7797], ["Ga", "1a", 0, 0, 0.72], ["Ga", "1b", 0, 0.5, 0.2177], ["Ga", "1c", 0.5, 0, 0.5565], ["Si", "1d", 0.5, 0.5, 0.0587]], "relaxed_in": "r²SCAN", "starting_structure": "a calculated one from the Alexandria database"}, "ground_state": {"method": "r²SCAN", "program": "dft", "energy_above_hull_meV_per_atom": 4, "magnetic_order": "ferromagnetic", "kind_of_order_is_decided_in_this_method": false}, "notes_on_the_results": {"notes": ["The run for the nuclei lost most of the crystal's weak moments, so its values aren't those of the magnetic state.", "By Löwdin's projections, Ga1's p orbital along the axis of Vzz holds 0.79 electrons, and the two across it 0.97 each on average; Ga2's p orbital along the axis of Vzz holds 1.02 electrons, and the two across it 0.84 each on average; Ga3's p orbital along the axis of Vzz holds 0.79 electrons, and the two across it 0.96 each on average. These counts move charge from anions to cations, so they compare only between sites with like neighbours, and to about 0.03 electron. In our tests an imbalance of under 0.2 electron followed the gradient poorly.", "At Sc1, Sc2, Sc3, Sc4 and Si, a coarser mesh of k-points may change the gradient by up to a quarter, or by 0.04 × 10²¹ V/m² where it is small.", "Where the asymmetry is near 1, Vzz's sign and axis say little.", "The remaining notes are on the crystal's structure and ground state.", "The magnetic order is undecided, since the lowest states are too close to rank with confidence. DFT often gives a metal weak moments that the real one lacks, so this one's may not be real."]}, "run_times": {"this_property": ["r²SCAN single point with electric field gradients, 2 runs (8 atoms, spin-polarised): 1.7 min (1,152 k-points) and 6.0 min (2,496 k-points) on 16 vCPUs (AMD EPYC).", "r²SCAN single point (8 atoms, 560 k-points, spin-polarised): 58 s on 16 vCPUs (AMD EPYC).", "Together these used 2.3 vCPU-hours."]}}